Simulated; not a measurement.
{"material": "amorphous SiO₂/largely crystalline HfO₂ with an oxide layer of 75% In and 25% Lu", "family": "dipole layers between amorphous silica and largely crystalline hafnia", "design": {"dopant": "In", "codopant": "Lu", "share": 25}, "added_cations_1e14_per_cm2": {"In": 5.44, "Lu": 1.81}, "method": "Learned potentials made this structure. NEP89 quenched the two films, and PET-MAD relaxed them, and then, with every mass set to 25 u, melted the middle of the stack at 5000 K, held it at 3200 K for 4.5 ps, cooled it to 1400 K in 9 ps and then to 100 K, and relaxed it. r²SCAN at 500 eV (PAW, Γ point, dipole correction) then relaxed it for up to 12 steps, towards 0.12 eV/Å. Atoms tagged 0 stayed where the potentials put them, and those tagged 2 moved as one body. The undoped stacks' and crystalline oxides' values were calculated beforehand in the DFT code, with the same PAW files. A threshold shift is the vacuum step of a blank, which is the same stack with a layer of HfO₂, less this stack's.", "check_against_measurements": "This method missed its check: for six elements, differences between mean shifts were 0.32 V off, where 0.25 was allowed and predicting no change gives 0.44. That supports a large change's direction, and not its size. The other quantities are unchecked. No measured shift was compared for In. No measured shift was compared for Lu.", "limits": "There is no silicon channel, gate metal or fixed charge, and the layer was put at the interface by hand. The potentials have no explicit long-range electrostatics. PET-MAD's energies favour large dipoles more than r²SCAN's do, so it probably exaggerates differences between layers. The slab's free faces can set its gap. The melt's height is fixed by an assumed volume for each oxide, which the added thickness mostly repeats.", "note": "This is one small glass. Its step scatters from glass to glass by 0.6 to 1.2 V, depending on the layer, so only the mean of many is a prediction. A state's shares are as the DFT code divides it among the atoms, and another division would give other shares.", "zero_of_the_shifts": "The blank only adds HfO₂ to HfO₂, which should shift nothing, yet its vacuum step lies 0.26 ± 0.05 V from that of the stack with no layer, for an unknown cause. So the zero of these shifts is unsure by about that much, and those from the blank were mostly more negative than the measured ones. This layer's mean shift is negative from the blank and positive from the stack with no layer, so the calculation doesn't show which way it moves a threshold.", "threshold_shift_of_all_cells_V": {"mean": -0.205, "standard_error": 0.072, "cells": 127, "mean_from_the_stack_with_no_layer": 0.057}, "r2SCAN": {"vacuum_step_hafnia_less_silica_eV": -3.635, "slab_gap_eV": 1.625, "highest_filled_state_shares": {"O": 0.95, "Si": 0.05, "Hf": 0.0, "In": 0.0, "Lu": 0.0}, "lowest_empty_state_shares": {"O": 0.52, "Si": 0.01, "Hf": 0.18, "In": 0.28, "Lu": 0.01}, "threshold_shift_V": 2.619, "largest_force_left_eV_per_angstrom": 0.111, "dopants": {"In": {"effective_coordination_number": 4.4, "oxygen_bond_angstrom": 2.103, "share_of_its_oxygens_on_Si": 0.38, "share_of_its_oxygens_on_Hf": 0.62}, "Lu": {"effective_coordination_number": 4.8, "oxygen_bond_angstrom": 2.162, "share_of_its_oxygens_on_Si": 0.36, "share_of_its_oxygens_on_Hf": 0.73}}, "Si_O_Si_bridges": 42, "oxygens_on_one_Si": 13, "O_O_bonds": 0}, "structure_from_the_learned_potentials": {"cell_angstrom": [10.5, 10.5, 29.0], "elements": "O Si O O O Si Si Si Si O O Si O O O O Si O O O O O O Si O Si O O O O O Si O O O O Si O O Si O O Si O Si Si O O O Si Si Si Si O Si Si O Si O O O Si Si O O O O O O O O O O Hf O O O Hf Hf Hf O O O Hf O O O O Hf Hf Hf Hf O Hf Hf O O O O O Hf Hf O O O Hf Hf Hf O O O O O O O Hf O O O O O O O Hf O O Hf Hf Hf O O Hf O O O O Hf O O O O O O Hf In O O O In O In O O O O O O In O In In Lu O Lu", "tags": "10011101111111000001100011010111011110101011100001010001110100000111000122221112212121111111212211222121222122221112111221121212211122112211221211111111111111111111", "positions_angstrom": [[4.853, 0.224, 11.756], [4.524, 10.298, 5.793], [1.972, 4.996, 6.339], [3.297, 0.197, 9.642], [2.144, 7.45, 12.213], [3.943, 1.182, 10.765], [3.104, 3.962, 6.909], [8.843, 5.784, 14.223], [5.524, 9.333, 11.273], [9.409, 9.625, 12.463], [10.418, 5.474, 14.543], [9.327, 8.588, 13.681], [0.96, 0.292, 15.363], [6.973, 4.234, 10.701], [4.598, 0.019, 7.431], [3.506, 0.895, 5.13], [0.924, 6.164, 6.804], [7.426, 4.479, 6.186], [9.435, 8.549, 8.503], [1.398, 5.135, 11.711], [4.739, 8.235, 12.18], [1.912, 10.171, 6.735], [0.801, 6.593, 8.373], [9.848, 1.529, 6.137], [8.809, 7.113, 13.277], [6.914, 9.08, 15.94], [3.828, 8.836, 5.569], [7.09, 9.386, 11.584], [4.62, 3.964, 6.242], [2.974, 6.544, 9.977], [5.653, 6.214, 9.404], [9.849, 7.126, 9.202], [3.237, 8.404, 8.087], [2.862, 1.877, 11.726], [3.499, 7.154, 14.252], [4.752, 1.339, 19.949], [1.629, 9.436, 14.767], [7.57, 10.186, 7.386], [5.484, 3.05, 12.584], [2.565, 8.672, 6.613], [8.384, 9.044, 15.024], [9.697, 3.078, 6.544], [5.524, 3.53, 10.987], [2.67, 9.566, 13.516], [3.363, 8.17, 12.992], [2.15, 1.126, 6.013], [9.974, 0.565, 7.45], [9.91, 5.659, 6.42], [6.497, 2.114, 6.773], [4.156, 5.495, 9.51], [7.138, 0.727, 6.203], [8.345, 10.424, 11.452], [8.919, 4.444, 6.892], [8.658, 4.427, 8.51], [4.135, 9.626, 8.716], [7.22, 5.18, 9.298], [5.312, 9.101, 9.684], [1.654, 6.503, 10.913], [6.092, 4.233, 8.388], [0.33, 8.474, 14.369], [2.488, 2.455, 6.909], [8.942, 10.105, 8.268], [6.124, 3.7, 6.845], [1.508, 7.546, 6.13], [8.492, 1.073, 5.358], [8.346, 6.505, 9.546], [8.75, 0.089, 9.872], [0.229, 7.254, 10.58], [3.309, 4.565, 8.374], [6.03, 0.002, 5.257], [0.724, 1.404, 5.28], [4.298, 4.56, 10.851], [3.639, 2.739, 22.052], [5.389, 3.856, 22.334], [0.142, 5.266, 21.852], [5.382, 5.226, 23.802], [3.472, 4.972, 18.566], [7.06, 5.12, 19.645], [3.099, 4.249, 16.458], [7.142, 1.273, 23.443], [7.14, 0.016, 21.861], [6.859, 1.673, 18.043], [1.888, 10.476, 23.815], [3.84, 7.412, 16.312], [7.136, 7.99, 22.044], [5.62, 9.381, 20.131], [4.254, 2.844, 17.546], [3.641, 7.959, 18.415], [3.734, 10.137, 19.48], [3.702, 3.006, 19.48], [0.222, 4.678, 19.66], [2.264, 1.03, 16.869], [3.627, 5.266, 21.852], [7.229, 8.244, 19.334], [8.892, 3.854, 22.336], [8.886, 5.229, 23.804], [8.779, 4.029, 20.23], [10.043, 4.736, 17.807], [8.894, 10.477, 23.813], [5.389, 10.477, 23.816], [5.386, 9.107, 22.343], [3.532, 6.477, 19.71], [3.636, 0.015, 21.859], [3.686, 1.406, 15.352], [0.141, 2.739, 22.054], [3.632, 6.518, 23.437], [1.89, 3.857, 22.34], [0.384, 0.93, 19.817], [0.141, 0.017, 21.855], [0.135, 7.991, 22.047], [5.393, 2.419, 23.863], [1.882, 7.67, 23.867], [8.886, 1.203, 19.56], [2.404, 1.325, 19.192], [5.478, 3.832, 20.242], [3.64, 1.27, 23.443], [5.713, 6.682, 19.653], [8.276, 6.19, 15.722], [0.601, 10.496, 18.087], [1.892, 2.419, 23.87], [5.387, 7.667, 23.865], [9.154, 1.569, 16.517], [7.335, 4.252, 17.862], [7.134, 6.52, 23.432], [4.083, 0.112, 17.579], [7.132, 5.265, 21.848], [5.496, 1.441, 16.582], [8.887, 9.107, 22.339], [0.141, 1.268, 23.444], [6.324, 2.854, 15.32], [2.114, 6.037, 16.313], [8.803, 2.683, 18.023], [7.143, 2.74, 22.049], [8.882, 7.669, 23.864], [5.74, 8.003, 15.88], [1.979, 3.85, 20.317], [1.885, 9.107, 22.34], [3.635, 7.99, 22.053], [0.168, 2.724, 19.038], [10.218, 8.126, 17.335], [1.886, 5.227, 23.814], [8.89, 2.42, 23.87], [1.852, 9.376, 20.22], [0.135, 6.521, 23.437], [0.255, 8.224, 19.325], [8.922, 9.04, 20.184], [7.506, 9.074, 17.496], [2.987, 4.052, 14.442], [10.451, 6.261, 16.545], [5.067, 2.198, 10.139], [7.302, 2.612, 13.46], [1.373, 6.482, 19.62], [8.347, 6.624, 19.332], [2.473, 8.9, 16.032], [1.704, 2.869, 16.797], [4.77, 5.522, 16.245], [7.902, 4.554, 13.825], [6.671, 4.85, 15.954], [6.373, 0.018, 15.516], [3.651, 2.331, 13.507], [9.665, 10.084, 16.609], [1.86, 5.636, 13.647], [8.104, 1.348, 12.156], [6.81, 1.256, 20.104]]}, "structure_after_r2SCAN": {"cell_angstrom": [10.5, 10.5, 29.0], "elements": "O Si O O O Si Si Si Si O O Si O O O O Si O O O O O O Si O Si O O O O O Si O O O O Si O O Si O O Si O Si Si O O O Si Si Si Si O Si Si O Si O O O Si Si O O O O O O O O O O Hf O O O Hf Hf Hf O O O Hf O O O O Hf Hf Hf Hf O Hf Hf O O O O O Hf Hf O O O Hf Hf Hf O O O O O O O Hf O O O O O O O Hf O O Hf Hf Hf O O Hf O O O O Hf O O O O O O Hf In O O O In O In O O O O O O In O In In Lu O Lu", "tags": "10011101111111000001100011010111011110101011100001010001110100000111000122221112212121111111212211222121222122221112111221121212211122112211221211111111111111111111", "positions_angstrom": [[5.021, 0.215, 11.681], [4.524, 10.298, 5.793], [1.972, 4.996, 6.339], [3.302, 0.147, 9.682], [2.395, 7.422, 12.121], [4.014, 1.141, 10.742], [3.104, 3.962, 6.909], [9.351, 5.826, 14.081], [5.733, 9.346, 11.162], [9.676, 9.662, 12.351], [10.93, 5.488, 14.38], [9.746, 8.63, 13.559], [1.52, 0.314, 15.296], [7.054, 4.196, 10.683], [4.598, 0.019, 7.431], [3.506, 0.895, 5.13], [0.924, 6.164, 6.804], [7.426, 4.479, 6.186], [9.435, 8.549, 8.503], [1.503, 5.176, 11.511], [5.03, 8.173, 12.036], [1.912, 10.171, 6.735], [0.801, 6.593, 8.373], [9.848, 1.529, 6.137], [9.278, 7.146, 13.149], [7.411, 9.03, 15.847], [3.828, 8.836, 5.569], [7.287, 9.413, 11.522], [4.62, 3.964, 6.242], [3.115, 6.595, 9.878], [5.771, 6.222, 9.402], [9.901, 7.167, 9.228], [3.237, 8.404, 8.087], [2.979, 1.81, 11.772], [3.844, 7.061, 14.096], [5.396, 1.274, 19.804], [2.095, 9.432, 14.672], [7.57, 10.186, 7.386], [5.658, 3.02, 12.493], [2.565, 8.672, 6.613], [8.861, 9.019, 14.947], [9.697, 3.078, 6.544], [5.583, 3.508, 10.899], [3.102, 9.532, 13.407], [3.669, 8.097, 12.851], [2.15, 1.126, 6.013], [9.974, 0.565, 7.45], [9.91, 5.659, 6.42], [6.497, 2.114, 6.773], [4.255, 5.491, 9.442], [7.138, 0.727, 6.203], [8.549, 10.444, 11.402], [8.919, 4.444, 6.892], [8.658, 4.427, 8.51], [4.135, 9.626, 8.716], [7.28, 5.194, 9.293], [5.411, 9.148, 9.594], [1.773, 6.58, 10.778], [6.092, 4.233, 8.388], [0.745, 8.578, 14.255], [2.488, 2.455, 6.909], [8.942, 10.105, 8.268], [6.124, 3.7, 6.845], [1.508, 7.546, 6.13], [8.492, 1.073, 5.358], [8.451, 6.479, 9.618], [8.853, 0.146, 9.827], [0.367, 7.396, 10.549], [3.309, 4.565, 8.374], [6.03, 0.002, 5.257], [0.724, 1.404, 5.28], [4.381, 4.576, 10.821], [4.302, 2.736, 21.922], [6.052, 3.853, 22.203], [0.805, 5.263, 21.721], [6.045, 5.224, 23.672], [4.144, 4.924, 18.484], [7.701, 5.112, 19.486], [3.622, 4.214, 16.326], [7.805, 1.27, 23.312], [7.802, 0.013, 21.73], [7.474, 1.727, 17.925], [2.551, 10.474, 23.684], [4.338, 7.362, 16.127], [7.799, 7.987, 21.913], [6.202, 9.274, 20.053], [4.815, 2.796, 17.427], [4.26, 7.886, 18.224], [4.389, 10.076, 19.353], [4.326, 2.949, 19.354], [0.86, 4.66, 19.507], [2.869, 0.966, 16.8], [4.29, 5.264, 21.721], [7.863, 8.226, 19.267], [9.556, 3.852, 22.206], [9.549, 5.226, 23.673], [9.416, 4.02, 20.105], [10.637, 4.684, 17.665], [9.557, 10.474, 23.682], [6.052, 10.475, 23.686], [6.05, 9.105, 22.213], [4.161, 6.467, 19.56], [4.299, 0.012, 21.729], [4.247, 1.3, 15.289], [0.804, 2.737, 21.923], [4.296, 6.515, 23.306], [2.552, 3.854, 22.209], [0.971, 0.928, 19.706], [0.804, 0.014, 21.725], [0.798, 7.988, 21.916], [6.056, 2.417, 23.732], [2.544, 7.667, 23.736], [9.491, 1.224, 19.436], [3.01, 1.277, 19.108], [6.203, 3.695, 20.111], [4.303, 1.267, 23.312], [6.341, 6.628, 19.554], [8.837, 6.185, 15.612], [1.164, 10.415, 18.02], [2.555, 2.416, 23.74], [6.05, 7.664, 23.734], [9.747, 1.522, 16.408], [7.949, 4.274, 17.7], [7.797, 6.517, 23.302], [4.693, 0.065, 17.478], [7.795, 5.263, 21.717], [6.116, 1.477, 16.448], [9.55, 9.105, 22.209], [0.804, 1.266, 23.313], [6.841, 2.88, 15.166], [2.64, 5.982, 16.3], [9.44, 2.694, 17.858], [7.806, 2.738, 21.919], [9.546, 7.667, 23.733], [6.243, 7.951, 15.698], [2.62, 3.829, 20.194], [2.548, 9.105, 22.21], [4.298, 7.988, 21.922], [0.797, 2.705, 18.91], [10.756, 8.096, 17.184], [2.549, 5.225, 23.683], [9.553, 2.417, 23.739], [2.54, 9.276, 20.1], [0.798, 6.519, 23.306], [0.93, 8.246, 19.122], [9.596, 9.03, 20.06], [7.993, 8.993, 17.406], [3.407, 3.936, 14.351], [10.982, 6.231, 16.397], [5.073, 2.192, 10.07], [7.6, 2.839, 13.139], [1.985, 6.454, 19.454], [8.977, 6.61, 19.213], [2.946, 8.853, 15.918], [2.292, 2.799, 16.742], [5.277, 5.476, 16.064], [8.352, 4.646, 13.676], [7.206, 4.864, 15.815], [6.892, -0.02, 15.458], [3.979, 2.136, 13.465], [10.22, 10.041, 16.481], [2.32, 5.459, 13.362], [8.352, 1.348, 12.125], [7.438, 1.457, 20.012]]}, "run_times": ["melt and quench of 2 cells with the learned potential PET-MAD, 64 runs (164 atoms): 2,206 to 5,253 s each on 4 vCPUs (AMD EPYC, Intel Xeon).", "r²SCAN relaxation, 128 runs (164 atoms): 121 to 874 s each on 16 vCPUs (AMD EPYC, Intel Xeon).", "HSE06 single point, 4 runs (164 atoms): 380 to 559 s each on 16 vCPUs (AMD EPYC)."]}